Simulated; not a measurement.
{"formula": "CuB2O4", "space_group": "I-42d", "property": "the electronic and static permittivities, Born charges and optical vibrations at Γ", "method": {"name": "the dielectric response, starting from the crystal as relaxed in PBE+D3", "program": "our DFT code", "run_in": "PBE+D3", "as_run": ["Our DFT code calculated the response to a field and the vibrations at Γ by perturbation theory in PBE+D3, for the relaxed crystal, in its magnetic order and averaged over that order's domains."], "by_quantity": ["birefringence: PBE+D3, of the electrons alone, at long wavelengths; in size", "refractive index: PBE+D3, of the electrons alone, at long wavelengths"], "in_general": "Perturbation theory gives the electronic permittivity and, except in most magnets, the Born charges. Where it can't take the ground state's functional, another stands in. Harmonic vibrations give the ions' part. Against measurements, r²SCAN's electronic permittivity was typically 5% off (HSE06's 2%), at worst 31% high or 66% low, and the top frequency 3%. Across 120 crystals, r²SCAN's static permittivity was typically 4% off below 20, and 21% above. Our DFT code gives the electrons' response and force constants. A repeat uses VASP. Our own scripts take slopes where runs give only forces or Berry phases, impose symmetry and sum rules, find the modes, and apply Gonze and Lee's formulas.", "caveats": ["In our tests r²SCAN's ε∞ was 7% above measurement in GaAs, but 29% in Cu₂O, whose band edge has d states."]}, "notes": ["Our DFT code calculated the response to a field and the vibrations at Γ by perturbation theory in PBE+D3, for the relaxed crystal, in its magnetic order and averaged over that order's domains."], "caution": "Some of these results are doubtful; see the notes after them.", "structure": {"cell": {"a": 11.539, "c": 5.652}, "sites": [["Cu", "4a", 0, 0, 0], ["Cu", "8d", 0.4181, 0.25, 0.125], ["B", "8d", 0.9995, 0.25, 0.125], ["B", "16e", 0.1476, 0.685, 0.4473], ["O", "8d", 0.2524, 0.25, 0.125], ["O", "8d", 0.5839, 0.25, 0.125], ["O", "16e", 0.0701, 0.6591, 0.2442], ["O", "16e", 0.0735, 0.1871, 0.2974]], "relaxed_in": "PBE+D3", "starting_structure": "a measured one from the Crystallography Open Database"}, "values": {"electronic_permittivity": 4.95, "static_permittivity": 7.7, "refractive_index": 2.224, "birefringence": 0.189, "lowest_optical_vibration_at_Γ_in_cm⁻¹": 105, "highest_vibration_at_Γ_without_the_longitudinal_shift_in_cm⁻¹": 1157, "highest_vibration_at_Γ_with_the_longitudinal_shift_in_cm⁻¹": 1157}, "notes_on_the_results": {"notes": ["Electronic permittivity ε∞, with the ions held: 5.22 in the plane of a and b and 4.39 along c, with a mean of 4.95. Well below the gap and above the vibrations, the mean gives a refractive index of 2.224, and the birefringence is 0.189, with the lower index for a field along c. In PBE+D3, whose gaps are usually too narrow, the least direct gap is only 0.79 eV, so the index and the figures that follow from it may be too large. In our tests r²SCAN's ε∞ was 7% above measurement in GaAs, but 29% in Cu₂O, whose band edge has d states.", "Born charges in e, as means over directions, with their range over an element's sites: Cu +1.84, B +2.45 to +2.50, O −1.75 to −1.63.", "Static permittivity, with the ions free and the cell held: 7.90 in the plane of a and b and 7.39 along c, with a mean of 7.73. Of the 2.79 that the ions add to the mean, 0.39 comes from the vibration at 956 cm⁻¹ (kinetic energy 77% B and 23% O), 0.27 from that at 910 cm⁻¹ (50% B and 50% O) and 0.27 from that at 290 cm⁻¹ (59% O and 34% Cu). The lowest vibration that adds 0.1 or more is at 202 cm⁻¹ (56% O, 32% Cu and 12% B), and adds 0.11. The polar vibrations' mean frequency, weighted by what each adds and taken over inverse squares, is 410 cm⁻¹.", "Optical vibrations at Γ, without the longitudinal shift, run from 105 to 1157 cm⁻¹, and number 123. The lowest one's kinetic energy is 71% Cu and 24% O, and the highest one's 79% B and 21% O. With the field that a long polar wave brings, the polar vibrations reach 1137 cm⁻¹ at most, so the highest frequency is still the 1157 of one that isn't polar."], "on_the_method": {"caveats": ["In PBE+D3, whose gaps are usually too narrow, the least direct gap is only 0.79 eV, so the index and the figures that follow from it may be too large."]}}, "run_times": {"this_calculation": ["Our DFT code, PBE+D3 DFPT Γ-point phonons, permittivity and Born charges with their ground state (42 atoms, 160 k-points, 640-point k-mesh for the field's response in a reduced basis, spin-polarised): 87 min on 32 vCPUs (AMD EPYC)."]}}